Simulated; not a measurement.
{"formula": "Ni12AgSb3", "space_group": "P4/mmm", "property": "relaxed structure and formation energy", "method": {"name": "r²SCAN", "program": "dft", "known_error": "On magnetic metals in our tests, it missed measured formation enthalpies by 0.08 eV per atom and volumes by 2% on average. Its competing phases and elements may have used any of our builds. Put on one zero, their energies agreed within 0.13 meV per atom in nine of ten, but about one magnetic run in fifty ended in another state."}, "notes": ["A learned potential took the relaxation's first steps, and DFT finished it. No distortion of lower symmetry was looked for, except any that an order of spins or orbitals brings, so the crystal may be unstable against one.", "The values with spin–orbit coupling rest on a further run, with no atom moved and the spins started along c. All the others leave it out.", "The hull is built from a list of measured and predicted phases of these elements, in the same method. Most of those were relaxed by a learned potential and then loosely by DFT, which in a few left the potential's cell as it was.", "In our tests the cohesive energies of 22 transition metals missed by 0.4 eV per atom on average, and a compound carries its elements' errors in proportion.", "The states at the Fermi level are averaged over about 0.1 eV.", "A label such as Ni1 counts that element's sites, in the structure's order.", "The formation energy is relative to ferromagnetic fcc Ni, fcc Ag and rhombohedral Sb.", "Our list of phases has no other structure of this formula, so none was compared.", "r²SCAN can give a metal moments that are too large, or that the real one lacks, and can choose the wrong order."], "caution": "Some of these results are doubtful; see the notes after them.", "structure": {"cell": {"a": 3.691, "c": 14.64}, "sites": [["Ni", "1a", 0, 0, 0], ["Ni", "1b", 0, 0, 0.5], ["Ni", "2g", 0, 0, 0.2537], ["Ni", "4i", 0, 0.5, 0.1238], ["Ni", "4i", 0, 0.5, 0.3748], ["Ag", "1c", 0.5, 0.5, 0], ["Sb", "1d", 0.5, 0.5, 0.5], ["Sb", "2h", 0.5, 0.5, 0.2446]], "relaxed_in": "r²SCAN", "before_relaxation": {"source": "a guess, made by putting other elements into a known structure and scaling its cell", "space_group": "P4/mmm", "cell": {"a": 3.699, "c": 14.83}, "sites": [["Ni", "1a", 0, 0, 0], ["Ni", "1b", 0, 0, 0.5], ["Ni", "2g", 0, 0, 0.2543], ["Ni", "4i", 0, 0.5, 0.1253], ["Ni", "4i", 0, 0.5, 0.376], ["Ag", "1c", 0.5, 0.5, 0], ["Sb", "1d", 0.5, 0.5, 0.5], ["Sb", "2h", 0.5, 0.5, 0.2394]]}}, "values": {"formation_energy_eV_per_atom": -0.011, "energy_above_hull_meV_per_atom": 84, "cohesive_energy_eV_per_atom": 4.16, "band_gap_eV": 0.0, "states_at_fermi_level_per_eV_per_atom": 0.49, "unenhanced_sommerfeld_coefficient_mJ_per_K2_per_mol_of_atoms": 1.17, "density_g_per_cm3": 9.8, "volume_Å3_per_atom": 12.46, "magnetic_order": "ferromagnetic", "kind_of_order_is_decided_in_this_method": false, "net_moment_μB_per_formula_unit": 1.34, "formation_energy_with_spin_orbit_eV_per_atom": -0.009, "band_gap_with_spin_orbit_eV": 0.0, "states_at_fermi_level_with_spin_orbit_per_eV_per_atom": 0.5, "dimensions_of_bonding": 3, "is_polar": false, "nearest_neighbours_Å": {"Ni–Ni": 2.56, "Ni–Sb": 2.56, "Ni–Ag": 2.59}, "neighbours": {"Ni1": "8 Ni at 2.59 Å and 4 Ag at 2.61 Å [cuboctahedron]", "Ni2, Ni3 and Ni5": "8 Ni at 2.56 to 2.65 Å and 4 Sb at 2.60 to 2.65 Å [cuboctahedron]", "Ni4": "2 Sb at 2.56 Å, 8 Ni (2 at 2.59, 4 at 2.61 and 2 at 2.65 Å) and 2 Ag at 2.59 Å [cuboctahedron]", "Ag": "12 Ni (8 at 2.59 and 4 at 2.61 Å) [cuboctahedron]", "Sb1 and Sb2": "12 Ni at 2.56 to 2.65 Å [cuboctahedron]"}, "shortest_distances_of_other_pairs_Å": {"Ag–Sb": 3.58, "Ag–Ag": 3.69, "Sb–Sb": 3.69}, "lowest_mixture_of_other_formulas": [{"formula": "Ni", "share_of_atoms": 0.562}, {"formula": "NiSb", "space_group": "P6_3/mmc", "share_of_atoms": 0.375, "formation_energy_eV_per_atom": -0.255, "structure_is_from": "the Materials Project"}, {"formula": "Ag", "share_of_atoms": 0.062}], "energy_above_that_mixture_meV_per_atom": 84}, "notes_on_the_results": {"notes": ["The magnetic order is undecided, since the lowest states are too close to rank with confidence."]}, "run_times": {"relaxation_and_ground_state": ["The learned potential PET-OMat, first guess at the structure, which DFT may not use (16 atoms): 7 s on 4 vCPUs (AMD EPYC).", "r²SCAN single point, 7 runs (16 atoms): from 17 s (196 k-points, light settings) to 71 s (196 k-points, spin-polarised, light settings) on 4 vCPUs (Intel Xeon), summing to 4.2 min.", "r²SCAN single point, 10 runs (spin-polarised): from 12 s (16 atoms, 256 k-points, light settings) to 1.8 min (32 atoms, 648 k-points) on 16 vCPUs, summing to 7.0 min.", "r²SCAN relaxation (16 atoms, 196 k-points, spin-polarised, 5 steps): 25 s on 16 vCPUs (Intel Xeon).", "r²SCAN single point, 4 runs (32 atoms, 100 k-points, spin-polarised, light settings): 1.7 to 2.5 min each on 16 vCPUs (Intel Xeon), summing to 7.8 min.", "r²SCAN single point with band energies (16 atoms, 1,296 k-points, bands at 123 k-points, spin-polarised): 69 s on 16 vCPUs (Intel Xeon).", "r²SCAN single point with density of states (16 atoms, 98 k-points, 784-point k-mesh for the density of states, spin-polarised): 26 s on 16 vCPUs (Intel Xeon).", "r²SCAN+SOC single point with density of states (16 atoms, 98 k-points, 784-point k-mesh for the density of states): 1.8 min on 16 vCPUs (Intel Xeon).", "Together these used 5.2 vCPU-hours."]}}